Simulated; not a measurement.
{"formula": "LaY2Rh9", "space_group": "R-3m", "property": "relaxed structure and formation energy", "method": {"name": "r²SCAN", "program": "dft", "known_error": "On alloys and other crystals with few anions or none in our tests, it missed measured formation enthalpies by 0.05 eV per atom and volumes by 1.5% on average. Its competing phases and elements may have used any of our builds. Put on one zero, their energies agreed within 0.13 meV per atom in nine of ten, but about one magnetic run in fifty ended in another state."}, "notes": ["A learned potential took the relaxation's first steps, and DFT finished it. No distortion of lower symmetry was looked for, except any that an order of spins or orbitals brings, so the crystal may be unstable against one.", "The hull is built from a list of measured and predicted phases of these elements, in the same method. Most of those were relaxed by a learned potential and then loosely by DFT, which in a few left the potential's cell as it was.", "In our tests the cohesive energies of 22 transition metals missed by 0.4 eV per atom on average, and a compound carries its elements' errors in proportion.", "The states at the Fermi level are averaged over about 0.1 eV.", "A label such as Rh1 counts that element's sites, in the structure's order.", "The formation energy is relative to double hcp La, hcp Y (ferromagnetic in r²SCAN, unlike the real metal; the moments lower that metal by about 40 meV per Y atom) and fcc Rh.", "Our list of phases has no other structure of this formula, so none was compared."], "values": {"formation_energy_eV_per_atom": -0.592, "energy_above_hull_meV_per_atom": 0, "cohesive_energy_eV_per_atom": 5.69, "band_gap_eV": 0.0, "states_at_fermi_level_per_eV_per_atom": 0.91, "unenhanced_sommerfeld_coefficient_mJ_per_K2_per_mol_of_atoms": 2.15, "density_g_per_cm3": 9.88, "volume_Å3_per_atom": 17.4, "magnetic_order": "none", "dimensions_of_bonding": 3, "is_polar": false, "nearest_neighbours_Å": {"Rh–Rh": 2.63, "Y–Rh": 3.01, "La–Rh": 3.04}, "neighbours": {"La": "18 Rh (6 at 3.04 and 12 at 3.41 Å) and 2 Y at 3.63 Å", "Y": "12 Rh (6 at 3.01, 3 at 3.12 and 3 at 3.27 Å), 3 Y at 3.36 Å and 1 La at 3.63 Å", "Rh1": "6 Rh at 2.66 Å and 6 Y at 3.12 Å [icosahedron]", "Rh2": "9 Rh (3 at 2.64, 3 at 2.66 and 3 at 3.04 Å) and 3 La at 3.04 Å", "Rh3": "7 Rh (4 at 2.63, 1 at 2.64 and 2 at 2.66 Å), 3 Y (2 at 3.01 and 1 at 3.27 Å) and 2 La at 3.41 Å [icosahedron]"}, "lowest_mixture_of_other_formulas": [{"formula": "YRh3", "space_group": "P6_3/mmc", "share_of_atoms": 0.667, "formation_energy_eV_per_atom": -0.598, "structure_is_from": "the Materials Project"}, {"formula": "LaRh3", "space_group": "P6_3/mmc", "share_of_atoms": 0.333, "formation_energy_eV_per_atom": -0.553, "structure_is_from": "the Materials Project"}], "energy_above_that_mixture_meV_per_atom": -9}, "structure": {"cell": {"a": 5.267, "c": 26.082}, "sites": [["La", "3a", 0, 0, 0], ["Y", "6c", 0, 0, 0.1393], ["Rh", "3b", 0, 0, 0.5], ["Rh", "6c", 0, 0, 0.3328], ["Rh", "18h", 0.1666, 0.8334, 0.2501]], "relaxed_in": "r²SCAN", "before_relaxation": {"source": "a calculated one from the Alexandria database", "space_group": "R-3m", "cell": {"a": 5.305, "c": 26.35}, "sites": [["La", "3a", 0, 0, 0], ["Y", "6c", 0, 0, 0.1395], ["Rh", "3b", 0, 0, 0.5], ["Rh", "6c", 0, 0, 0.333], ["Rh", "18h", 0.1665, 0.8335, 0.25]]}}, "notes_on_the_results": {"notes": ["The relaxed crystal is itself among the listed phases, one from Alexandria.", "No lower state came from starting with parallel or opposed spins."]}, "run_times": {"relaxation_and_ground_state": ["The learned potential PET-MAD, first guess at the structure, which DFT may not use (12 atoms): 11 s on 4 vCPUs (AMD EPYC).", "r²SCAN single point, 18 runs (12 atoms): from 14 s (196 k-points, light settings) to 33 s (196 k-points, spin-polarised, light settings) on 4 vCPUs (AMD EPYC), summing to 7.3 min.", "r²SCAN single point, 2 runs (12 atoms, 196 k-points, spin-polarised, light settings): 18 to 20 s each on 16 vCPUs (AMD EPYC).", "r²SCAN relaxation (12 atoms, 196 k-points, 4 steps): 9 s on 16 vCPUs (AMD EPYC).", "r²SCAN single point with band energies (12 atoms, 256 k-points, bands at 150 k-points): 14 s on 16 vCPUs (AMD EPYC).", "Together these used 46 vCPU-minutes."]}}